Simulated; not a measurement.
{"formula": "Ba2Nd2Fe4O11", "space_group": "Cmmm", "property": "Bader charges", "method": {"name": "r²SCAN+U (U = 2.5 eV on Fe), with Bader's analysis of the density", "program": "our DFT code", "known_error": "In our tests on ten compounds of lanthanides with 4f in the core, our DFT code's charge on the lanthanide was 0.03 to 0.08 e higher than VASP's, and no other element's differed by more."}, "notes": ["Sites are numbered by element in the order of the structure's list, and are given only where an element's atoms differ by 0.05 e or more.", "A Bader charge is not an oxidation state: in a salt it's usually smaller, and in an alloy it also counts how the atoms share the space.", "Our own script averages the atoms' charges, and gives any maximum of the density on a bond between two like atoms of a non-metal or metalloid to those atoms.", "The remaining notes are on the crystal's structure and ground state.", "Nd is calculated as trivalent, with its 4f electrons held in the core, so their moment and levels are left out. Its PAW file is pslibrary's, regenerated with an added f projector that was set by agreement with VASP.", "In our tests on oxides, the gap in r²SCAN with a U missed measured ones by 0.5 eV on average, and was about as often too wide as too narrow.", "r²SCAN+U can choose the wrong magnetic order, or give one to a crystal that really has none."], "structure": {"cell": {"a": 7.988, "b": 15.589, "c": 3.906}, "sites": [["Ba", "4e", 0.25, 0.25, 0], ["Nd", "4g", 0.27, 0, 0], ["Fe", "4j", 0, 0.125, 0.5], ["Fe", "4j", 0, 0.3761, 0.5], ["O", "2c", 0.5, 0, 0.5], ["O", "4i", 0, 0.0922, 0], ["O", "4i", 0, 0.3817, 0], ["O", "4j", 0, 0.2473, 0.5], ["O", "8q", 0.2411, 0.1055, 0.5]], "relaxed_in": "r²SCAN+U (U = 2.5 eV on Fe)", "starting_structure": "a calculated one from the Materials Project"}, "values": {"mean_charges_e": {"Ba": 1.57, "Nd": 2.22, "Fe": 1.83, "O": -1.36}, "charges_of_unlike_sites_e": {"Fe1": 1.79, "Fe2": 1.88}, "mean_basin_volumes_Å3": {"Ba": 21.4, "Nd": 15.8, "Fe": 8.0, "O": 12.4}}, "ground_state": {"method": "r²SCAN+U", "program": "our DFT code", "energy_above_hull_meV_per_atom": 2, "magnetic_order_without_4f_moments": "antiferromagnetic"}, "run_times": {"this_property": ["Our DFT code, r²SCAN+U single point with Bader charges (38 atoms, 75 k-points, spin-polarised): 42 s on 16 vCPUs (AMD EPYC)."]}}